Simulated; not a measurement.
{"formula": "ZrTiSe4", "space_group": "P2/m", "property": "surface energy and work function", "of": {"face": "(0 0 1)", "termination": "2 Se, with ZrTi at 1.54 Å beneath it as cut"}, "method": {"name": "r²SCAN+rVV10 on a slab", "program": "dft", "known_error": "In our r²SCAN tests, work functions were 0.2 eV too low on average and up to 0.7 (37 faces of 16 crystals), and five elements' mean surface energies within 21% of measurement; compounds' are untested."}, "notes": ["The surface stress is rough: in our test on one face of a metal, it went from 0.8 to 1.9 N/m with the mesh and the thickness.", "Layers, chains or molecules can stay where the learned potential left them, with forces under the limit, so the outer atoms' moves are unsure.", "The cut breaks no bond between nearest neighbours.", "The slab is bare and stoichiometric. A learned potential (PET-OMat) chose its cut and starting positions, from which r²SCAN+rVV10 relaxed it. A reconstruction may have been missed, and no other thickness was tried."], "caution": "The crystal's structure or ground state is in some doubt; see the notes after the results.", "values": {"surface_energy_J_per_m2": 0.17, "cleavage_energy_meV_per_A2": 21.8, "work_function_eV": 5.59, "tensile_surface_stress_averaged_over_directions_N_per_m": 0.0, "outer_atoms_move_out_from_slab_middle_A": {"Se": 0.01}}, "structure": {"cell": {"a": 6.37, "b": 3.675, "c": 6.113, "beta": 90.06}, "sites": [["Zr", "1a", 0, 0, 0], ["Ti", "1e", 0.5, 0.5, 0], ["Se", "2m", 0.3456, 0, 0.248], ["Se", "2n", 0.1787, 0.5, 0.7436]], "relaxed_in": "r²SCAN+rVV10", "starting_structure": "a calculated one from the Materials Project", "slab": {"atoms": 18, "thickness_A": 18.3, "surface_cell": {"a": 3.67, "b": 6.37, "gamma": 90.0}}}, "ground_state": {"method": "r²SCAN+rVV10", "program": "dft", "energy_above_hull_meV_per_atom": 20, "magnetic_order": "none"}, "notes_on_the_results": {"notes": ["The remaining notes are on the crystal's structure and ground state.", "The ground state's bands, in r²SCAN+rVV10, touch or overlap only slightly, and that functional can close a real gap."]}, "run_times": {"this_property": ["The learned potential PET-OMat, first guess at the structure, which DFT may not use (6 atoms): 11 s on 4 vCPUs (Intel Xeon).", "The learned potential PET-OMat, screening and relaxations of candidate slabs (at most 112 atoms, 13 faces): 2.2 min on 16 vCPUs (Intel Xeon).", "r²SCAN+rVV10 relaxation in a fixed cell (18 atoms, 60 k-points, cell with vacuum, 5 steps): 28 s on 16 vCPUs (AMD EPYC).", "r²SCAN+rVV10 single point, 2 runs: 14 s (6 atoms, 1,485 k-points) and 21 s (18 atoms, 135 k-points, cell with vacuum) on 16 vCPUs (AMD EPYC).", "r²SCAN+rVV10 single point with band energies (18 atoms, 135 k-points, bands at 26 k-points, cell with vacuum): 37 s on 16 vCPUs (AMD EPYC).", "Together these used 63 vCPU-minutes."]}}